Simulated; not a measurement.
{"step": "cyclo[CCH2CH2CHCHCHCH2CH]* → cyclo[CCH2CHCHCHCHCH2CH]* + H*", "face": "θ-CuAl₂(001)", "about": "Part of a network of reactions for the thermal atomic layer deposition of CuAl2 on itself. The slab was cut from the crystal at rev-vdW-DF2's lattice (a = 6.044, c = 4.870 Å), and is 7.1 Å thick, with its lowest 55% of atoms held and Al outermost. In rev-vdW-DF2 it had the lowest surface energy of 29 endings of 9 low-index faces that aren't polar, each in its smallest cell, at chemical potentials midway between those of the film's equilibria with its two neighbouring solids. In rev-vdW-DF2's tests of this slab with Cl, CO and an adatom, a finer k-mesh than the energies' moved an energy of adsorption by up to 0.07 eV (5.8%), a wider cell (where the site was the same) by 0.02 eV (1.8%), and more held layers by 0.10 eV (8.0%), where the percentages are of those energies' mean size. The film is taken to be this form of the crystal, though it may grow in another, or be amorphous.", "method": "Plane-wave PAW DFT in our DFT code. rev-vdW-DF2 made the structures and vibrations, from starts that learned potentials proposed, and r²SCAN+rVV10, optB88-vdW and RPBE are single points on those structures. optB88-vdW is close kin to rev-vdW-DF2, so their agreement shows little, and RPBE has no dispersion, so it binds large fragments too weakly. A star marks what is adsorbed. Each fragment is alone in its cell on a clean face, where a film that grows is crowded and rough. Energies are electronic, with no zero-point energy unless they say so. The slab is Al64Cu24, with its lowest 48 atoms held, in a cell of 1.46 nm² by 25 Å, with a dipole correction. Its k-mesh is 3×3 for structures and 3×3 for energies, which are extrapolated from a Gaussian smearing of 0.2 eV. Each energy had a search for lower electronic states. rev-vdW-DF2's also tested for a magnet, and the other methods have spin only where it found one. Wavenumbers are with the slab held still, so by the reduced mass the stretch of a bond to one of its atoms is too low, by up to about half where that atom is much the lighter. Reactants and products are each at their lowest found, and apart, from runs that aren't among those timed here. Atoms count as bonded within 1.22 times the sum of their covalent radii plus 0.1 Å, and hollows of different stacking aren't told apart.", "search": "The learned potential PET-MAD began 18 scans and 40 guesses with the bonds half made, and refined the lowest, which it also tried at 24 other places. Another learned potential climbed from 32 copies of the lowest tops. DFT tried 3 of the lowest paths, and a lower one may exist. Moves between sites and conformers are taken to be faster than the step. One calculator jumped between all these structures, which is the likely cause of any warning on its trajectory's energy.", "known_errors": ["Against 15 barriers of small molecules on Ru, Rh, Ir and NiAl, derived from measurements (three are those of functionals that match molecular beams, one of them RPBE), the mean absolute error was 0.41 eV (46% of the mean size) in rev-vdW-DF2, 0.50 (55%) in r²SCAN+rVV10, 0.35 (39%) in optB88-vdW and 0.16 (18%) in RPBE. On average rev-vdW-DF2 put the 7 from the gas 0.56 eV (77%) too low, the 5 splittings on the surface 0.29 eV (31%) too low and the 3 recombinations 0.28 eV (22%) too high. In rev-vdW-DF2, 29 differences between them of over 0.2 eV (0.87 on average) were 58% off, and 86% had the right sign. So rev-vdW-DF2 missed our pass mark (0.2 eV and 25%, with differences under 50% off and 85% right in sign). RPBE met it. Trends between faces are barely tested. No measured case had a halogen, a precursor or a large ligand, or was on Mo or a silicide.", "A random 162 steps were searched again on PET-MAD alone, about three times as hard and from another seed. In rev-vdW-DF2 its top was over 0.1 eV lower (about 14% of a typical barrier) in 24, and that much higher in 11. Only 10 of the lower ones were converged saddles that lead to the products, and those were at most 0.5 eV lower.", "As a test of the program alone, VASP made r²SCAN+rVV10 single points on the same structures for 1099 steps of smaller fragments without spin. Its barriers differed from our DFT code's by a mean 0.004 eV (0.6% of their mean size), and by at most 0.03."], "outcome": "The top is a saddle that was converged on DFT's forces, with a negative curvature along its mode. DFT relaxations from its two sides gave the structures before and after it. Those could stop at 0.05 eV/Å, so either may be a shelf and no true minimum.", "top_above_the_reactants_eV": {"rev-vdW-DF2": 1.25, "r²SCAN+rVV10": 1.34, "optB88-vdW": 1.26, "RPBE": 1.34, "range": "0.09 eV, 7% of their mean size (0.09 eV without RPBE)"}, "reaction_energy_eV": {"rev-vdW-DF2": 0.65, "r²SCAN+rVV10": 0.64, "optB88-vdW": 0.62, "RPBE": 0.42, "range": "0.23 eV, 39% of their mean size (0.03 eV without RPBE)", "signs": "agree"}, "rates": {"about": "By transition-state theory, at kT/h over the highest in free energy of the top and the two sides, with no tunnelling, diffusion or count of equivalent paths. Where two fragments meet, a constant is per site, and is to be multiplied by both coverages. The adsorbate's atoms vibrate harmonically on a rigid slab, with imaginary modes and those under 50 cm⁻¹ raised to that, which understates the entropy of what is loosely bound.", "°C": [200, 300, 400], "forward": {"rev-vdW-DF2_zero_point_change_to_the_top_eV": -0.2, "rev-vdW-DF2_prefactor_over_the_top_at_300_°C_per_s": "8.4e+12", "log10_rate_constant_per_s": {"rev-vdW-DF2": [1.7, 3.7, 5.1], "r²SCAN+rVV10": [0.7, 2.9, 4.5], "optB88-vdW": [1.6, 3.7, 5.1], "RPBE": [0.8, 3.0, 4.5], "range": [1.0, 0.8, 0.6], "range_without_RPBE": [1.0, 0.8, 0.6]}}, "backward": {"rev-vdW-DF2_zero_point_change_to_the_top_eV": -0.04, "rev-vdW-DF2_prefactor_over_the_top_at_300_°C_per_s": "7.6e+11", "log10_rate_constant_per_s": {"rev-vdW-DF2": [6.0, 7.0, 7.7], "r²SCAN+rVV10": [4.9, 6.1, 6.9], "optB88-vdW": [5.5, 6.6, 7.4], "RPBE": [2.6, 4.2, 5.3], "range": [3.4, 2.8, 2.4], "range_without_RPBE": [1.1, 0.9, 0.8]}}}, "in_rev-vdW-DF2": {"apart": {"cyclo[CCH2CH2CHCHCHCH2CH]*": "C to 2 Al; C to 1 Al (×2)", "cyclo[CCH2CHCHCHCHCH2CH]*": "C to 2 Al; C to 1 Al", "H*": "H to 1 Al"}, "along_the_path": {"before": {"eV_against_the_top_on_the_structures_mesh": -1.1, "parting_C13–H15_Å": 1.11, "bonded": "C to 2 Al; C to 1 Al (×2)"}, "top": {"eV_against_the_top_on_the_structures_mesh": 0.0, "parting_C13–H15_Å": 1.89, "bonded": "C to 2 Al; C to 1 Al (×2); H to 1 Al"}, "after": {"eV_against_the_top_on_the_structures_mesh": -0.36, "parting_C13–H15_Å": 3.23, "bonded": "C to 2 Al; C to 1 Al; H to 1 Al"}}, "at_the_top": {"bonds_to_the_slab_Å": {"C1–Al(s)": [2.04, 2.05], "C2–Al(s)": [2.01], "C7–Al(s)": [2.19], "H15–Al(s)": [1.71]}, "own_bonds_Å": {"C1–C2": 1.53, "C2–C4": 1.54, "C4–C7": 1.52, "C7–C9": 1.43, "C9–C11": 1.41, "C11–C13": 1.4, "C1–C16": 1.54, "C13–C16": 1.5}, "bader_charge_e": -2.87, "bader_charges_e": {"C1": -1.22, "C2": -0.6, "C4": 0.05, "C7": -0.45, "C9": -0.04, "C11": -0.06, "C13": -0.03, "C16": 0.04}, "work_function_eV": {"clean": 4.06, "with_it": 3.9}, "largest_move_of_a_slab_atom_Å": 0.68, "wavenumbers_cm-1": "589i 91 125 154 163 221 236 254 326 338 391 441 513 536 602 644 652 682 735 756 796 824 833 862 904 940 964 1002 1015 1040 1082 1159 1186 1196 1214 1255 1272 1294 1306 1349 1374 1397 1422 1464 1506 2808 2842 2858 2862 2915 2935 2986 3011 3042", "structure_Å": "C1 0.00 0.00 1.58; C2 -0.41 -1.41 2.03; H3 -1.37 -1.35 2.60; C4 0.61 -2.11 2.94; H5 0.61 -1.61 3.93; H6 0.27 -3.15 3.13; C7 2.05 -2.17 2.46; H8 2.54 -3.11 2.77; C9 2.97 -1.09 2.68; H10 4.02 -1.40 2.65; C11 2.83 0.27 3.02; H12 3.79 0.72 3.30; C13 1.75 1.16 3.14; H14 1.93 2.02 3.79; H15 2.16 2.48 1.86; C16 0.31 0.96 2.75; H17 -0.09 1.97 2.56; H18 -0.24 0.61 3.65; Al(s) -1.37 0.83 0.31; Al(s) 1.37 0.06 0.08; Al(s) -0.89 -2.36 0.32; Al(s) 2.35 -2.79 0.39; Al(s) 2.38 3.05 0.26"}}, "run_times": ["a search for a fragment's poses with the learned potential PET-MAD (106 atoms): 636 s on 16 vCPUs (AMD EPYC).", "a search for a step's saddles with the learned potential PET-MAD (106 atoms): 944 s on 16 vCPUs (AMD EPYC).", "rev-vdW-DF2 search for a saddle and its ends in our DFT code, with the learned potential PET-MAD choosing the steps, 2 runs (106 atoms): 572 to 1,815 s each on 16 vCPUs (AMD EPYC, Intel Xeon).", "rev-vdW-DF2 relaxation of a slab in our DFT code (88 atoms): 45 s on 16 vCPUs (AMD EPYC).", "rev-vdW-DF2 single point on a slab in our DFT code, with a search for lower electronic states, 3 runs (88 to 106 atoms): 29 to 561 s each on 16 vCPUs (AMD EPYC, Intel Xeon).", "r²SCAN+rVV10 single point on a slab in our DFT code, with a search for lower electronic states, 2 runs (88 to 106 atoms): 112 to 119 s each on 16 vCPUs (AMD EPYC).", "optB88-vdW single point on a slab in our DFT code, with a search for lower electronic states, 2 runs (88 to 106 atoms): 32 to 114 s each on 16 vCPUs (AMD EPYC, Intel Xeon).", "RPBE single point on a slab in our DFT code, with a search for lower electronic states, 2 runs (88 to 106 atoms): 34 to 36 s each on 16 vCPUs (AMD EPYC).", "searches for saddles and their ends with a learned potential, and not DFT (106 atoms): 23 s on one shared H100.", "rev-vdW-DF2 force constants of an adsorbate by finite differences in our DFT code, 3 runs (106 atoms): 1,026 to 1,907 s each on 16 vCPUs (AMD EPYC, Intel Xeon)."]}